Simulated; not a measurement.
{"formula": "SrIrF6", "space_group": "R-3", "property": "Bader charges", "method": {"name": "r²SCAN, with Bader's analysis of the density", "program": "our DFT code", "known_error": "In our tests on over 100 crystals, our DFT code's and VASP's mean charges of an element differed by 0.01 e in the median, and by about 0.3 e at most, in perchlorates, where our DFT code's match a calculation with all the electrons."}, "notes": ["A Bader charge is not an oxidation state: in a salt it's usually smaller, and in an alloy it also counts how the atoms share the space.", "Our own script averages the atoms' charges, and gives any maximum of the density on a bond between two like atoms of a non-metal or metalloid to those atoms.", "The values leave out spin–orbit coupling.", "The remaining notes are on the crystal's structure and ground state.", "With spin–orbit coupling a gap in r²SCAN is usually too narrow, so it needn't be nearer the real one than the gap without.", "The magnetic orders were compared without spin–orbit coupling, which is strong on Ir, and can change which is lowest.", "r²SCAN can choose the wrong magnetic order, or give one to a crystal that really has none."], "caution": "The crystal's structure or ground state is in some doubt; see the notes after the results.", "structure": {"cell": {"a": 5.365, "c": 15.367}, "sites": [["Sr", "3a", 0, 0, 0], ["Ir", "3b", 0, 0, 0.5], ["F", "18f", 0.0526, 0.3659, 0.2417]], "relaxed_in": "r²SCAN", "starting_structure": "a calculated one, made by putting other elements into a structure from the Materials Project or the Crystallography Open Database and relaxing it with the learned potential PET-OMat"}, "values": {"mean_charges_e": {"Sr": 1.77, "Ir": 2.19, "F": -0.66}, "mean_basin_volumes_Å3": {"Sr": 17.9, "Ir": 12.2, "F": 16.1}}, "ground_state": {"method": "r²SCAN", "program": "our DFT code", "energy_above_hull_meV_per_atom": 34, "magnetic_order": "ferromagnetic", "kind_of_order_is_decided_in_this_method": false}, "notes_on_the_results": {"notes": ["The remaining notes are on the crystal's structure and ground state.", "The crystal lies 34 meV per atom above another structure of this formula, one built by analogy with a form of BaIrF₆, in space group P-1.", "The magnetic order is undecided, since the lowest states are too close to rank with confidence.", "The gap depends on the order: in r²SCAN and on the same k-points, another state, with opposed spins and no net moment, has a gap that is 0.09 eV wider.", "Without a U, the gap in r²SCAN of a compound with moments on an open d shell can be several times too narrow.", "Spin–orbit coupling takes the ground state's largest spin moment from 0.52 to 0.33 μB."]}, "run_times": {"this_property": ["Our DFT code, r²SCAN single point with Bader charges (8 atoms, 400 k-points, spin-polarised): 34 s on 4 vCPUs (AMD EPYC)."]}}